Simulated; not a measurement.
{"formula": "V2Ir9Pt", "space_group": "P4/mmm", "property": "plasma frequency and Fermi velocity", "method": {"name": "r²SCAN", "program": "The DFT code and BoltzTraP2 26.3.1", "known_error": "In our tests on 28 metals, its plasma frequencies missed the measured ones by 13% in the median and were mostly too high, most of all in the magnets Fe and FeSn, at 1.7 and 2.6 times the measured."}, "notes": ["BoltzTraP2 interpolated the bands from 1944 irreducible k-points. The sums over the Fermi surface are at 300 K, without spin–orbit coupling. The plasma frequency is Drude's, unscreened. All electrons are taken to have one mean free path λ, which isn't calculated. Correlations that make electrons heavier are left out."], "structure": {"cell": {"a": 3.827, "c": 11.502}, "sites": [["V", "2g", 0, 0, 0.3311], ["Ir", "1c", 0.5, 0.5, 0], ["Ir", "2e", 0, 0.5, 0.5], ["Ir", "2h", 0.5, 0.5, 0.336], ["Ir", "4i", 0, 0.5, 0.1741], ["Pt", "1a", 0, 0, 0]], "relaxed_in": "r²SCAN", "starting_structure": "a calculated one from the Alexandria database"}, "values": {"plasma_frequency_eV": 5.06, "rms_fermi_velocity_1e5_m_per_s": 4.24, "resistivity_times_mean_free_path_1e-16_ohm_m2": 9.3, "lowest_plasma_frequency_eV": 3.68, "highest_plasma_frequency_eV": 5.62, "resistivity_times_mean_free_path_along_best_axis_1e-16_ohm_m2": 7.66, "resistivity_times_mean_free_path_along_worst_axis_1e-16_ohm_m2": 16.3}, "ground_state": {"method": "r²SCAN", "program": "dft", "energy_above_hull_meV_per_atom": 34, "magnetic_order": "none"}, "notes_on_the_results": {"notes": ["The plasma frequency is 5.62 eV in the ab plane and 3.68 along c, with a root mean square of 5.06. On their own k-mesh, these sums have 0.76 states per eV and atom at the Fermi level.", "The resistivity times λ is 7.66 × 10⁻¹⁶ Ω m² in the ab plane and 16.3 along c, with a harmonic mean of 9.30."]}, "run_times": {"this_property": ["r²SCAN single point with band energies (12 atoms, 256 k-points, bands at 56 k-points): 16 s on 4 vCPUs (Intel Xeon).", "r²SCAN single point with band energies, 10 runs (12 atoms, 256 k-points): from 13 s (bands at 126 k-points) to 36 s (bands at 320 k-points) on 16 vCPUs (Intel Xeon), summing to 4.0 min.", "BoltzTraP2, band interpolation and Boltzmann transport, 5 runs (12 atoms, 15 bands): from 3 s (56 irreducible k-points) to 27 s (1,944 irreducible k-points) on 4 vCPUs (AMD EPYC), summing to 45 s.", "Together these used 68 vCPU-minutes."]}}